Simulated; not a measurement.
{"formula": "Ti4Mo2C3S3", "space_group": "C2/c", "property": "band gap", "method": {"name": "HSE06, without phonons or spin–orbit coupling", "program": "dft", "known_error": "In our tests HSE06 closed several narrow gaps, of up to 0.3 eV, and an optical one of 0.75 eV. A zero can also be false where the real crystal has a lower symmetry."}, "notes": ["The calculation keeps the crystal's symmetry, so it could miss a gap that needs orbitals or charges to order, or atoms to pair."], "structure": {"cell": {"a": 9.723, "b": 5.619, "c": 11.527, "beta": 106.21}, "sites": [["Ti", "8f", 0.1154, 0.0888, 0.0979], ["Ti", "8f", 0.2199, 0.0802, 0.4023], ["Mo", "8f", 0.0516, 0.4188, 0.911], ["C", "4c", 0.25, 0.25, 0], ["C", "8f", 0.0873, 0.2393, 0.5001], ["S", "4e", 0, 0.9128, 0.25], ["S", "8f", 0.165, 0.4181, 0.2501]], "relaxed_in": "r²SCAN", "starting_structure": "a calculated one from the Open Quantum Materials Database"}, "values": {"band_gap_eV": 0.0}, "ground_state": {"method": "r²SCAN", "program": "dft", "energy_above_hull_meV_per_atom": 31, "band_gap_eV": 0.0, "magnetic_order": "none"}, "run_times": {"this_property": ["HSE06 single point with band energies (24 atoms, 50 k-points, bands at 6 k-points): 2.7 min on 16 vCPUs (Intel Xeon).", "HSE06 single point (24 atoms, 50 k-points): 41 s on 16 vCPUs (AMD EPYC).", "Together these used 54 vCPU-minutes."]}}